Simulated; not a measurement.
{"formula": "IrPt2Cu", "space_group": "Cmmm", "property": "Mössbauer parameters", "of": {"nucleus": "193Ir"}, "method": {"name": "r²SCAN", "program": "dft", "known_error": "These runs use's own PAW data, which differ from the ground state's."}, "notes": ["Spin–orbit coupling is left out, which can move the gradients at and beside Ir and Pt. In our tests it moved some heavy elements' by next to nothing, and Bi's in Bi₂Se₃ by over half."], "structure": {"cell": {"a": 5.413, "b": 7.715, "c": 2.713}, "sites": [["Ir", "2a", 0, 0, 0], ["Pt", "4f", 0.25, 0.25, 0.5], ["Cu", "2b", 0.5, 0, 0]], "relaxed_in": "r²SCAN", "starting_structure": "a calculated one from the Alexandria database"}, "values": {"sites": {"Ir": {"isomer_shift_mm_per_s": -0.15, "quadrupole_splitting_mm_per_s": 1.03, "Vzz_1e21_V_per_m2": 6.68, "asymmetry": 0.14, "Vzz_axis": "along c (towards a neighbouring Ir)"}}}, "ground_state": {"method": "r²SCAN", "program": "dft", "energy_above_hull_meV_per_atom": 40, "magnetic_order": "none"}, "notes_on_the_results": {"notes": ["The parameters are for atoms at rest. Velocities are for the γ ray of 73 keV. The splitting has the sign of eQVzz, for the ground level's tabulated quadrupole moment Q of +751 mb (Stone, IAEA, INDC(NDS)-0833, 2021).", "By Löwdin's projections in the DFT code, Ir's d orbitals hold 7.96 electrons, and dxy + dx²−y² − (dxz + dyz)/2 − dz² is +0.20, with z along the axis of Vzz. These counts move charge from anions to cations, so they compare only between sites with like neighbours, and to about 0.03 electron. A positive imbalance makes Vzz more positive, but uneven p orbitals, which aren't counted, often outweigh it.", "The isomer shift is against Ir metal, from the density at the nucleus by a straight line that is fitted to the measured shifts of 7 sites. So few sites make the known error itself unsure, and five of them are complex ions, which we calculated in salts of our own choice."]}, "run_times": {"this_property": ["r²SCAN single point with electric field gradients (4 atoms, 17,400 k-points): 75 s on 16 vCPUs (Intel Xeon).", "r²SCAN single point with electric field gradients on a coarser k-mesh as a check (4 atoms, 6,750 k-points): 84 s on 4 vCPUs (Intel Xeon).", "r²SCAN single point (4 atoms, 3,456 k-points): 43 s on 4 vCPUs (AMD EPYC).", "Together these used 28 vCPU-minutes."]}}